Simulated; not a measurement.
{"material": "amorphous SiO₂/largely crystalline HfO₂ with an oxide layer of 75% Nb and 25% Sc", "family": "dipole layers between amorphous silica and largely crystalline hafnia", "design": {"dopant": "Sc", "codopant": "Nb", "share": 75}, "added_cations_1e14_per_cm2": {"Nb": 5.44, "Sc": 1.81}, "method": "Learned potentials made this structure. NEP89 quenched the two films, and PET-MAD relaxed them, and then, with every mass set to 25 u, melted the middle of the stack at 5000 K, held it at 3200 K for 4.5 ps, cooled it to 1400 K in 9 ps and then to 100 K, and relaxed it. r²SCAN at 500 eV (PAW, Γ point, dipole correction) then relaxed it for up to 12 steps, towards 0.12 eV/Å. Atoms tagged 0 stayed where the potentials put them, and those tagged 2 moved as one body. The undoped stacks' and crystalline oxides' values were calculated beforehand in the DFT code, with the same PAW files. A threshold shift is the vacuum step of a blank, which is the same stack with a layer of HfO₂, less this stack's.", "check_against_measurements": "This method missed its check: for six elements, differences between mean shifts were 0.32 V off, where 0.25 was allowed and predicting no change gives 0.44. That supports a large change's direction, and not its size. The other quantities are unchecked. No measured shift was compared for Nb. Measured with Sc alone, in other stacks: −0.05 V for a whole film of its oxide, with fixed charge taken out (Adachi et al., ECS Transactions 11(4), 157, 2007).", "limits": "There is no silicon channel, gate metal or fixed charge, and the layer was put at the interface by hand. The potentials have no explicit long-range electrostatics. PET-MAD's energies favour large dipoles more than r²SCAN's do, so it probably exaggerates differences between layers. The slab's free faces can set its gap. The melt's height is fixed by an assumed volume for each oxide, which the added thickness mostly repeats.", "note": "This is one small glass. Its step scatters from glass to glass by 0.6 to 1.2 V, depending on the layer, so only the mean of many is a prediction. A state's shares are as the DFT code divides it among the atoms, and another division would give other shares.", "zero_of_the_shifts": "The blank only adds HfO₂ to HfO₂, which should shift nothing, yet its vacuum step lies 0.26 ± 0.05 V from that of the stack with no layer, for an unknown cause. So the zero of these shifts is unsure by about that much, and those from the blank were mostly more negative than the measured ones. This layer's mean shift is negative from the blank and positive from the stack with no layer, so the calculation doesn't show which way it moves a threshold.", "threshold_shift_of_all_cells_V": {"mean": -0.205, "standard_error": 0.066, "cells": 126, "mean_from_the_stack_with_no_layer": 0.056}, "r2SCAN": {"vacuum_step_hafnia_less_silica_eV": -2.148, "slab_gap_eV": 3.164, "highest_filled_state_shares": {"O": 0.94, "Si": 0.03, "Hf": 0.0, "Nb": 0.0, "Sc": 0.03}, "lowest_empty_state_shares": {"O": 0.33, "Si": 0.0, "Hf": 0.03, "Nb": 0.61, "Sc": 0.02}, "threshold_shift_V": 0.872, "largest_force_left_eV_per_angstrom": 0.114, "dopants": {"Nb": {"effective_coordination_number": 4.26, "oxygen_bond_angstrom": 1.89, "share_of_its_oxygens_on_Si": 0.33, "share_of_its_oxygens_on_Hf": 0.42}, "Sc": {"effective_coordination_number": 5.28, "oxygen_bond_angstrom": 2.086, "share_of_its_oxygens_on_Si": 0.5, "share_of_its_oxygens_on_Hf": 0.1}}, "Si_O_Si_bridges": 42, "oxygens_on_one_Si": 12, "O_O_bonds": 0}, "structure_from_the_learned_potentials": {"cell_angstrom": [10.5, 10.5, 30.0], "elements": "O O O O O O Si O Si Si Si O O O O O Si Si Si O O O O O O Si Si Si O O O Si O O O O Si O O O O Si O O O O Si Si O O Si Si O O Si O O O O O Si Si Si Si O O O Si O O O Si O O Hf O O Hf Hf Hf O O O Hf O O O O Hf O O O Hf O O Hf O O O O Hf O Hf O O Hf O O O O O O Hf Hf Hf O Hf Hf O O O Hf Hf O Hf O O O Hf O Hf O O O O O O O O Hf Hf O O Hf Nb O O O O O Sc O O O O O Nb Nb O O O Sc Nb O Nb O Nb O O O", "tags": "01000110010010111010110110011101111010000110111101110000110000011010101022221112112112212212212122211122122221112211111112221112121121212122221111111111111111111111111111", "positions_angstrom": [[2.609, 7.785, 8.49], [6.082, 5.708, 11.718], [5.663, 5.964, 8.706], [4.306, 8.141, 6.541], [8.296, 1.01, 6.378], [5.894, 8.261, 11.752], [6.427, 3.226, 13.51], [8.242, 5.737, 7.702], [5.286, 4.387, 8.64], [7.469, 5.114, 15.704], [10.488, 8.053, 6.655], [6.395, 3.799, 7.631], [2.101, 3.753, 13.336], [2.153, 3.563, 5.921], [5.303, 3.788, 10.134], [9.609, 9.567, 10.664], [1.944, 4.838, 12.144], [8.825, 5.439, 6.215], [1.281, 7.271, 9.215], [3.838, 4.085, 7.978], [3.934, 1.047, 9.749], [1.568, 6.239, 12.827], [0.274, 1.742, 6.211], [5.025, 3.574, 12.774], [4.903, 7.049, 14.195], [6.728, 1.001, 6.708], [0.624, 3.317, 6.456], [2.564, 1.565, 10.424], [7.646, 6.958, 10.013], [8.977, 1.513, 10.702], [6.477, 1.127, 8.336], [5.416, 0.488, 9.411], [6.799, 4.585, 14.339], [6.33, 0.645, 10.775], [3.413, 5.096, 11.438], [6.797, 8.0, 7.725], [1.268, 4.143, 9.45], [1.538, 8.068, 6.137], [9.853, 0.628, 8.406], [2.889, 5.972, 6.466], [6.051, 10.086, 6.284], [1.596, 7.773, 12.298], [2.361, 2.99, 9.71], [4.785, 4.361, 5.561], [2.944, 1.647, 12.005], [0.817, 4.336, 11.052], [2.63, 2.241, 13.461], [10.045, 0.452, 10.006], [9.567, 6.902, 5.917], [1.502, 5.686, 9.102], [7.638, 1.25, 11.596], [6.999, 7.038, 11.507], [9.976, 4.324, 5.886], [4.895, 9.647, 8.606], [7.15, 6.618, 8.519], [6.222, 2.207, 5.724], [1.152, 0.766, 10.292], [1.25, 7.753, 10.722], [7.487, 4.775, 5.452], [0.604, 3.731, 8.01], [3.409, 4.463, 6.444], [5.507, 8.925, 7.287], [6.265, 3.812, 6.01], [4.946, 4.586, 11.511], [3.07, 8.469, 12.517], [0.049, 7.833, 8.307], [1.842, 1.395, 19.191], [2.859, 7.511, 6.906], [8.174, 7.368, 12.523], [9.984, 9.557, 6.306], [7.388, 2.715, 12.305], [9.77, 0.587, 6.799], [8.794, 3.594, 22.534], [1.801, 8.845, 22.541], [7.044, 10.258, 23.019], [3.544, 1.199, 24.548], [0.122, 4.697, 20.854], [3.725, 0.656, 19.095], [1.837, 3.123, 20.471], [5.296, 2.346, 24.122], [5.325, 4.641, 18.782], [2.02, 6.949, 19.525], [3.549, 8.89, 24.499], [10.41, 0.711, 19.122], [3.636, 2.134, 20.699], [1.797, 6.123, 22.731], [7.047, 6.449, 24.543], [1.878, 4.427, 18.902], [7.046, 5.008, 23.018], [1.796, 3.595, 22.536], [7.084, 7.451, 20.723], [5.299, 3.592, 22.535], [3.545, 10.258, 23.022], [7.033, 10.033, 20.886], [8.796, 8.843, 22.537], [6.867, 6.033, 19.2], [0.047, 6.449, 24.545], [5.294, 0.871, 22.733], [7.046, 1.2, 24.544], [6.637, 0.774, 16.724], [0.229, 5.76, 19.092], [8.766, 5.023, 19.058], [8.795, 2.346, 24.119], [3.547, 3.64, 24.493], [4.972, 7.092, 19.374], [1.798, 7.594, 24.123], [1.796, 0.872, 22.733], [0.045, 1.2, 24.546], [3.548, 6.447, 24.544], [5.478, 9.943, 18.925], [10.291, 7.387, 20.357], [3.602, 4.741, 20.818], [0.046, 10.26, 23.022], [3.546, 5.008, 23.017], [8.725, 8.652, 20.358], [1.627, 9.396, 15.884], [5.298, 3.331, 20.399], [3.559, 5.698, 18.881], [6.972, 4.745, 20.86], [0.632, 9.308, 18.641], [5.257, 1.986, 18.825], [5.297, 7.595, 24.119], [1.796, 2.346, 24.121], [0.045, 8.891, 24.497], [5.434, 8.707, 20.479], [3.516, 9.766, 20.851], [8.817, 2.192, 18.567], [8.796, 0.87, 22.731], [1.617, 8.728, 20.363], [5.294, 8.843, 22.534], [6.966, 0.816, 18.959], [8.649, 10.151, 18.938], [5.297, 6.12, 22.729], [0.016, 4.21, 17.133], [7.043, 8.891, 24.494], [7.133, 2.229, 20.476], [7.046, 3.642, 24.495], [0.213, 1.14, 17.08], [0.043, 3.642, 24.492], [0.046, 5.01, 23.018], [8.797, 7.595, 24.122], [8.797, 6.122, 22.731], [0.02, 10.001, 20.91], [8.77, 3.474, 20.431], [0.48, 0.373, 15.321], [0.565, 8.644, 13.095], [8.137, 7.594, 18.541], [7.773, 3.738, 16.512], [7.881, 0.182, 12.836], [2.987, 9.165, 18.52], [7.858, 0.412, 14.905], [10.419, 2.224, 20.547], [3.768, 1.999, 14.578], [9.323, 1.841, 15.189], [3.763, 0.76, 17.01], [6.388, 1.982, 14.55], [9.407, 2.874, 16.842], [4.974, 0.945, 15.673], [7.998, 8.898, 15.969], [8.763, 6.043, 15.349], [9.643, 9.939, 14.567], [9.247, 9.021, 12.502], [4.779, 8.471, 13.269], [5.165, 9.922, 14.593], [1.858, 8.231, 17.359], [6.923, 6.135, 16.903], [8.643, 7.42, 16.702], [2.933, 6.722, 17.142], [0.059, 7.163, 17.337], [1.377, 1.347, 14.051]]}, "structure_after_r2SCAN": {"cell_angstrom": [10.5, 10.5, 30.0], "elements": "O O O O O O Si O Si Si Si O O O O O Si Si Si O O O O O O Si Si Si O O O Si O O O O Si O O O O Si O O O O Si Si O O Si Si O O Si O O O O O Si Si Si Si O O O Si O O O Si O O Hf O O Hf Hf Hf O O O Hf O O O O Hf O O O Hf O O Hf O O O O Hf O Hf O O Hf O O O O O O Hf Hf Hf O Hf Hf O O O Hf Hf O Hf O O O Hf O Hf O O O O O O O O Hf Hf O O Hf Nb O O O O O Sc O O O O O Nb Nb O O O Sc Nb O Nb O Nb O O O", "tags": "01000110010010111010110110011101111010000110111101110000110000011010101022221112112112212212212122211122122221112211111112221112121121212122221111111111111111111111111111", "positions_angstrom": [[2.609, 7.785, 8.49], [6.013, 5.588, 11.734], [5.663, 5.964, 8.706], [4.306, 8.141, 6.541], [8.296, 1.01, 6.378], [5.899, 8.142, 11.734], [6.259, 2.986, 13.444], [8.242, 5.737, 7.702], [5.286, 4.387, 8.64], [7.182, 4.822, 15.668], [10.488, 8.053, 6.655], [6.395, 3.799, 7.631], [1.899, 3.627, 13.331], [2.153, 3.563, 5.921], [5.233, 3.757, 10.113], [9.586, 9.48, 10.599], [1.818, 4.769, 12.173], [8.825, 5.439, 6.215], [1.283, 7.254, 9.209], [3.838, 4.085, 7.978], [3.918, 1.039, 9.772], [1.403, 6.171, 12.858], [0.274, 1.742, 6.211], [4.893, 3.362, 12.668], [5.001, 6.878, 14.197], [6.728, 1.001, 6.708], [0.624, 3.317, 6.456], [2.521, 1.511, 10.426], [7.64, 6.878, 10.03], [8.969, 1.422, 10.722], [6.477, 1.127, 8.336], [5.394, 0.486, 9.393], [6.546, 4.348, 14.284], [6.302, 0.568, 10.748], [3.316, 5.036, 11.523], [6.797, 8.0, 7.725], [1.254, 4.132, 9.45], [1.538, 8.068, 6.137], [9.853, 0.628, 8.406], [2.889, 5.972, 6.466], [6.051, 10.086, 6.284], [1.552, 7.704, 12.316], [2.321, 2.958, 9.751], [4.785, 4.361, 5.561], [2.809, 1.532, 12.031], [0.731, 4.319, 11.024], [2.4, 2.099, 13.475], [10.032, 0.384, 9.987], [9.567, 6.902, 5.917], [1.53, 5.672, 9.11], [7.609, 1.129, 11.566], [6.97, 6.89, 11.514], [9.976, 4.324, 5.886], [4.895, 9.647, 8.606], [7.15, 6.618, 8.519], [6.222, 2.207, 5.724], [1.133, 0.684, 10.259], [1.242, 7.701, 10.734], [7.487, 4.775, 5.452], [0.604, 3.731, 8.01], [3.409, 4.463, 6.444], [5.507, 8.925, 7.287], [6.265, 3.812, 6.01], [4.847, 4.491, 11.51], [3.061, 8.267, 12.582], [0.049, 7.833, 8.307], [1.483, 1.047, 19.046], [2.859, 7.511, 6.906], [8.156, 7.195, 12.534], [9.984, 9.557, 6.306], [7.324, 2.563, 12.303], [9.77, 0.587, 6.799], [8.406, 3.172, 22.428], [1.413, 8.423, 22.434], [6.656, 9.836, 22.913], [3.156, 0.777, 24.442], [-0.252, 4.302, 20.754], [3.352, 0.265, 18.964], [1.475, 2.735, 20.357], [4.908, 1.924, 24.016], [4.954, 4.256, 18.662], [1.662, 6.564, 19.414], [3.162, 8.468, 24.393], [10.059, 0.334, 19.009], [3.264, 1.731, 20.594], [1.409, 5.701, 22.625], [6.659, 6.027, 24.437], [1.502, 4.054, 18.801], [6.658, 4.586, 22.911], [1.409, 3.173, 22.43], [6.701, 7.062, 20.632], [4.911, 3.17, 22.429], [3.158, 9.836, 22.916], [6.657, 9.63, 20.792], [8.408, 8.421, 22.431], [6.496, 5.657, 19.117], [-0.34, 6.027, 24.439], [4.907, 0.449, 22.627], [6.658, 0.778, 24.437], [6.385, 0.583, 16.681], [-0.138, 5.397, 19.018], [8.404, 4.647, 18.968], [8.407, 1.924, 24.012], [3.16, 3.218, 24.387], [4.59, 6.696, 19.292], [1.41, 7.172, 24.017], [1.409, 0.45, 22.626], [-0.342, 0.778, 24.44], [3.16, 6.025, 24.438], [5.13, 9.568, 18.817], [9.934, 7.015, 20.271], [3.221, 4.334, 20.71], [-0.342, 9.838, 22.915], [3.159, 4.586, 22.911], [8.348, 8.279, 20.27], [1.313, 9.056, 15.834], [4.918, 2.942, 20.285], [3.19, 5.309, 18.752], [6.59, 4.348, 20.754], [0.295, 8.941, 18.543], [4.875, 1.609, 18.716], [4.909, 7.173, 24.013], [1.408, 1.924, 24.015], [-0.342, 8.469, 24.39], [5.05, 8.325, 20.365], [3.143, 9.377, 20.75], [8.497, 1.825, 18.47], [8.408, 0.448, 22.625], [1.242, 8.333, 20.257], [4.907, 8.421, 22.428], [6.614, 0.452, 18.829], [8.289, 9.781, 18.854], [4.909, 5.698, 22.622], [-0.3, 3.806, 16.982], [6.656, 8.469, 24.387], [6.763, 1.848, 20.352], [6.658, 3.22, 24.389], [-0.145, 0.719, 16.957], [-0.345, 3.22, 24.386], [-0.342, 4.588, 22.912], [8.409, 7.173, 24.016], [8.409, 5.7, 22.625], [-0.355, 9.611, 20.805], [8.411, 3.076, 20.31], [0.212, 0.027, 15.188], [0.567, 8.706, 13.043], [7.79, 7.226, 18.492], [7.467, 3.426, 16.44], [7.81, -0.002, 12.746], [2.643, 8.773, 18.428], [7.546, 0.067, 14.799], [10.062, 1.827, 20.461], [3.553, 1.894, 14.598], [9.051, 1.5, 15.05], [3.477, 0.367, 16.873], [6.18, 1.728, 14.453], [9.077, 2.49, 16.714], [4.733, 0.758, 15.62], [7.616, 8.627, 15.96], [8.463, 5.774, 15.328], [9.335, 9.554, 14.545], [9.188, 8.875, 12.411], [4.793, 8.282, 13.255], [5.135, 9.775, 14.527], [1.51, 7.84, 17.261], [6.597, 5.824, 16.85], [8.3, 7.145, 16.654], [2.59, 6.333, 17.034], [-0.285, 6.807, 17.281], [1.176, 1.151, 14.056]]}, "run_times": ["melt and quench of 2 cells with the learned potential PET-MAD, 64 runs (170 atoms): 2,147 to 6,907 s each on 4 vCPUs (AMD EPYC, Intel Xeon).", "r²SCAN relaxation, 126 runs (170 atoms): 148 to 974 s each on 16 vCPUs (AMD EPYC, Intel Xeon).", "HSE06 single point, 4 runs (170 atoms): 543 to 800 s each on 16 vCPUs (AMD EPYC, Intel Xeon)."]}